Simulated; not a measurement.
{"formula": "BaSrAg2Se2F2", "space_group": "P4mm", "property": "lattice thermal conductivity", "of": {"temperature_K": 600}, "method": {"name": "the phonons' Boltzmann equation with three-phonon, four-phonon and isotope scattering, and wave-like tunnelling between branches, on forces from r²SCAN", "program": "The DFT code, phono3py 4.13 and FourPhonon 1.3, with our own scripts for the force constants", "known_error": "In our tests near 300 K, some in PBEsol, crystals that were too anharmonic for this method or had imaginary modes came out at 0.3 to 4 times the measured value."}, "notes": ["Ba and Sr are ordered here on sites with like surroundings, over which a real sample may mix them at random. The conductivity is the ordered model's. Scattering by disorder is left out, so the disordered alloy's may be several times lower, above all where it mixes unlike masses.", "Wavevectors q are in the reciprocal axes of the conventional cell.", "The remaining notes are on the crystal's structure and ground state.", "r²SCAN puts Cu's and Ag's filled d levels too high, so such a compound's gap is typically 0.6 to 1.1 eV too narrow, and can close."], "caution": "Some of these results are doubtful; see the notes after them.", "values": {"conductivity_W_per_m_K": null}, "structure": {"cell": {"a": 4.256, "c": 9.424}, "sites": [["Ag", "2c", 0.5, 0, 0], ["Ba", "1a", 0, 0, 0.3513], ["Sr", "1b", 0.5, 0.5, 0.6582], ["Se", "1a", 0, 0, 0.8124], ["Se", "1b", 0.5, 0.5, 0.1905], ["F", "2c", 0.5, 0, 0.5182]], "relaxed_in": "r²SCAN", "starting_structure": "a calculated one from the Open Quantum Materials Database"}, "ground_state": {"method": "r²SCAN", "program": "dft", "energy_above_hull_meV_per_atom": 7, "magnetic_order": "none"}, "notes_on_the_results": {"notes": ["The conductivity isn't settled, since in displacements as large as thermal motion's at 600 K the cubic forces are 34.3% of the harmonic ones, and we trust force constants of the lattice at rest only up to 30%. The fitted force constants give no imaginary phonon.", "Its phonons' widths are on average 19.4% of their frequencies, counting none as over 100%, where we trust this perturbation theory only up to 8%. Without four-phonon scattering, whose calculated rates are unsure once they are so high, the mean width would be 8.9%. The solution itself came to 0.52 W/(m K), as a mean over directions. That and the figures below may be far off, and count as no values. In our tests, crystals that were too anharmonic mostly came out at 0.4 to 0.9 times their measured conductivities, but CuI at 4 times. The force constants were fitted to the forces in 140 randomly displaced supercells, with Born charges found by perturbation theory with r²SCAN.", "By direction, the solution came to 0.60 W/(m K) in the plane of a and b, and 0.34 along c.", "The heat capacity is 1.92 MJ/(m³ K). In displacements as large as classical thermal motion's, the cubic forces are 34% of the harmonic ones. The strongest bonds set that figure, which says little of a loosely held atom. Over all the modes, most of which carry little heat, the phonons' widths are on average 19.4% of their frequencies, and would be 8.9% without four-phonon scattering. Four-phonon collisions make 36% of the scattering of those that carry the heat.", "Half of the heat is carried by phonons below 52 cm⁻¹, and nine tenths below 251, in a spectrum that reaches 350. Half is carried by free paths of over 1.2 nm, in modes that hold 2.7% of the heat capacity. Half is carried by phonons that are faster than 1.7 km/s, and half by those that live longer than 0.85 ps. These medians follow whichever modes still carry the heat, so more scattering can raise them.", "By frequency, in steps of 50 cm⁻¹ from zero, the shares of the heat are 49, 16, 9, 1, 14 and 8%, with 3% above 300. By branch, counted from the lowest at each wavevector, the first 6 carry 16, 16, 18, 1, 2 and 0%, and the other 18 together 46%.", "These are the 8 modes with the largest shares of the heat on this mesh of 1,183 wavevectors, each with its number of equivalent wavevectors, its frequency, speed and lifetime, and their joint share: branch 3 at q = (1/13, 0, 0), ×4, 24 cm⁻¹, 3.7 km/s, 7.3 ps, 4.8%; branch 3 at q = (0, 0, 1/7), ×2, 17 cm⁻¹, 3.3 km/s, 22 ps, 4.5%; branch 1 at q = (1/13, 0, 1/7), ×8, 14 cm⁻¹, 1.8 km/s, 16 ps, 3.7%; branch 3 at q = (1/13, 0, 1/7), ×8, 30 cm⁻¹, 3.3 km/s, 3.1 ps, 2.6%; branch 2 at q = (1/13, 0, 0), ×4, 13 cm⁻¹, 2.2 km/s, 7.4 ps, 1.7%; branch 1 at q = (1/13, 1/13, 1/7), ×8, 18 cm⁻¹, 1.9 km/s, 6.6 ps, 1.7%; branch 1 at q = (1/13, 0, 0), ×4, 11 cm⁻¹, 1.9 km/s, 8.8 ps, 1.4%; branch 3 at q = (1/13, 1/13, 0), ×4, 31 cm⁻¹, 3.2 km/s, 3.1 ps, 1.3%. The modes nearest Γ also stand for the longer waves that the mesh misses, so their shares, and those of the lowest frequencies, depend on the mesh. The four-phonon rates are sampled at random, so the lifetime and share of a mode that is scattered mostly that way can be far off.", "It would be 50% higher without four-phonon scattering, the same with one isotope of each element, and 1% lower by relaxation times, which treat every collision as resisting the flow. Tunnelling between modes gives 35% of it, or 0.18 W/(m K), which is left out of the shares of the heat above. Our own correction for the longest sound waves, which phono3py's mesh samples poorly, gives 7% of the conductivity. In grains of 100 nm, whose walls scatter every phonon, it is 0.49 W/(m K), or 94% as much. That includes 0.18 W/(m K) of tunnelling, which was calculated again with the walls' scattering added to the modes' widths. Of the heat in those grains, tunnelling aside, half is carried below 66 cm⁻¹ and nine tenths below 257, and the lowest three branches carry 46%. With tunnelling, the conductivity within such a grain is 0.58 W/(m K) along a, 0.58 along b and 0.31 along c. Tunnelling isn't calculated again for the mean values without four-phonon scattering and with one isotope of each element, but is held at 0.18 W/(m K).", "By the fitted force constants, the lowest optical mode at Γ is 47 cm⁻¹, moving the atoms mostly perpendicular to c, with 62% of its kinetic energy on Ag, 18% on Ba and 11% on Sr; and the lowest mode of the waves that double the cell, at Z, is 30 cm⁻¹, moving the atoms mostly perpendicular to c, with 80% of its kinetic energy on Ag and 13% on Se. Under 40 cm⁻¹ the fit can be off by tens of cm⁻¹, and can hide a weak instability. A mode can be low because its atoms are heavy, so these shares needn't show which atom is held most loosely.", "At 600 K its phonons are strongly damped. Heat then also shifts their frequencies, which is left out, and can change the value by a third or more.", "A separate calculation of its harmonic spectrum, by frozen waves, found no imaginary mode at its own wavevectors."]}, "run_times": {"this_property": ["Drawing of randomly displaced supercells: 1 s on 4 vCPUs (AMD EPYC).", "r²SCAN single point, 68 runs: from 9 s (40 atoms, 8 k-points) to 30 s (40 atoms, 3×3×3 k-mesh) on 16 vCPUs, summing to 14 min.", "r²SCAN single point, 76 runs: from 11 s (24 atoms, 12 k-points) to 47 s (32 atoms, 12 k-points) on 4 vCPUs (AMD EPYC), summing to 29 min.", "r²SCAN DFPT permittivity and Born charges with their ground state (8 atoms, 100 k-points, further k-points of its own for the field's response): 58 s on 4 vCPUs (AMD EPYC).", "phono3py and FourPhonon, phonon Boltzmann transport with three-phonon scattering and randomly sampled four-phonon processes, after a fit of force constants to given forces (8 atoms, 1,183 three-phonon q-points): 2.4 min on 16 vCPUs (AMD EPYC).", "Together these used 6.4 vCPU-hours."]}}